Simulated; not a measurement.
{"material": "amorphous Al₀.₉Ta₀.₁O₁.₁₆N₀.₂₉ on monolayer WS₂", "family": "amorphous insulators on monolayer channels", "design": {"channel": "WS2", "host": "Al", "guest": "Ta", "share": 0.1, "nitrogen": 0.2}, "what": "one periodic stack of amorphous Al₀.₉Ta₀.₁O₁.₁₆N₀.₂₉ and monolayer WS₂, with two interfaces", "formula": "Al51Ta6W12H8N17O70S24", "method": "A stack is periodic, with one perfect trigonal prismatic sheet of 12 formula units between the two faces of a film of the insulator. The film was melted and quenched alone by the learned potential PET-MAD, with every mass set to 25 u, and four hydrogens on each face, which extra anions balance (two H₂O in an oxide). Restraints kept it within 21 Å, the anions apart, and each hydrogen on an anion near its face. That potential, with D3's dispersion, laid the sheet on the film and set the stack's height. Then r²SCAN+rVV10 relaxed its atoms for up to about eight steps at Γ, and r²SCAN at one other k-point lined up the sheet and the film's middle by the potentials at their atoms. The insulator's edges are medians over 6 cells of the glass alone, which PET-MAD quenched and r²SCAN relaxed. They are from PBE0 with 1/ε∞ of exact exchange, in one snapshot of PET-MAD's zero-point and 300 K vibrations. The sheet is cut from the 2H crystal, as r²SCAN+rVV10 relaxes that. Its edges are the free sheet's in HSE06, each moved as spin–orbit coupling moves r²SCAN's. The code is our DFT code, but for the crystal, the spin–orbit shifts and the glass's ε∞, which are VASP's.", "check_against_measurements": {"summary": "This method failed its check, against 20 barriers for holes by photoemission on MoS₂ and WS₂ of one or more layers. A change of insulator was 1.31 eV off (root mean square), where 0.5 was allowed and predicting no change gives 1.28. The values were 1.0 eV off, and the worst, one each of TiO₂ and ZnO, 2.5 eV. Three changes of channel on silica were 0.95 eV off, against 0.57. Six conduction edges by internal photoemission were from 0.4 eV too low to 1.4 eV too high. These figures are from before hydrogen was tethered to the anions in the melt. The channel's gap, which the barrier for electrons subtracts, is unchecked, as are the density, the permittivity and the bonds.", "properties": {}}, "caveats": ["The barriers rest on the dipoles of the film's faces, which the potential and the assumed amount of hydrogen set, and the standard errors leave that out. The potential feels no long-range field, and nothing keeps a film unpolarised. So a stack's barriers are for the film's middle, between faces whose own can differ by 2 eV. An insulator that is grown on a sheet may meet it quite differently, and its screening of the sheet's gap isn't included.", "A stack has a gap if r²SCAN gives it over 0.3 eV at its one k-point. The others are averaged in, and the mean is unsound if they are the majority.", "By our own rule, a cell is partly crystallised if its cations' strongest Bragg peak is over half a perfect crystal's. Glassy ones have 0.15 to 0.4 of it, and some lie between.", "The hybrid's gaps of these glasses can miss those of real films by about 2 eV either way. Silica's is 9.9 eV against a measured 8.9 (Afanas'ev and Stesmans, 2000).", "The quick quench leaves defects in some films, such as molecules of water, or silicon with under four anions."], "against_photoemission": "This very pair wasn't compared. In the check's Al₂O₃ on monolayer WS₂, the barrier for holes is 0.32 eV above one group's measured value. Nitrogen moves the valence edge, and this design may miss by another amount.", "this_stack": {"electron_barrier_ev": 1.814, "hole_barrier_ev": 1.948, "r2scan_gap_at_one_k_point_ev": 1.962}, "mean_of_all_stacks": {"electron_barrier_ev": 1.602, "hole_barrier_ev": 2.16, "percent_with_a_gap": 100.0}, "partly_crystallised": false, "strongest_bragg_peak_of_the_cations": 0.182, "closest_pair_across_without_hydrogen": {"atoms": "S–O", "angstrom": 2.73}, "hydrogens_on_no_anion": 0, "oxygens_with_two_or_more_hydrogens": 0, "quench_ps": 13.8, "structure_from_learned_potential": {"lattice_angstrom": [[10.97, 0.0, 0.0], [-5.485, 9.5, 0.0], [0.0, 0.0, 25.917]], "sites_fractional": [["W", 0.1386, 0.6506, 0.0553], ["S", 0.8059, 0.3161, 0.9933], ["S", 0.8014, 0.3128, 0.1127], ["W", 0.305, 0.9825, 0.0549], ["S", 0.9724, 0.6497, 0.9942], ["S", 0.9708, 0.6491, 0.1145], ["W", 0.1386, 0.1491, 0.0553], ["S", 0.8046, 0.8164, 0.9955], ["S", 0.8056, 0.8164, 0.1154], ["W", 0.3067, 0.4831, 0.0557], ["S", 0.9724, 0.1492, 0.9949], ["S", 0.9709, 0.1496, 0.1151], ["W", 0.4718, 0.8159, 0.0551], ["S", 0.1403, 0.484, 0.9964], ["S", 0.1377, 0.4828, 0.1148], ["W", 0.4714, 0.3158, 0.0554], ["S", 0.1384, 0.9831, 0.9947], ["S", 0.1382, 0.9822, 0.1153], ["W", 0.6381, 0.6492, 0.0555], ["S", 0.305, 0.3161, 0.9953], ["S", 0.3041, 0.3156, 0.1162], ["W", 0.8042, 0.9824, 0.0551], ["S", 0.4723, 0.6491, 0.9949], ["S", 0.4721, 0.6505, 0.116], ["W", 0.6366, 0.1474, 0.0533], ["S", 0.3049, 0.8157, 0.9947], ["S", 0.3049, 0.8163, 0.1156], ["W", 0.8048, 0.4824, 0.0541], ["S", 0.47, 0.1497, 0.9942], ["S", 0.4725, 0.1489, 0.1149], ["W", 0.9718, 0.8162, 0.0548], ["S", 0.6376, 0.4827, 0.9947], ["S", 0.6399, 0.4825, 0.1153], ["W", 0.971, 0.3153, 0.0547], ["S", 0.6381, 0.9807, 0.9939], ["S", 0.6379, 0.9837, 0.115], ["Al", 0.8227, 0.8312, 0.8216], ["N", 0.6742, 0.1255, 0.7527], ["Al", 0.0848, 0.8942, 0.3007], ["Al", 0.3565, 0.5841, 0.2697], ["O", 0.6648, 0.4217, 0.457], ["Al", 0.0686, 0.7962, 0.7854], ["O", 0.9284, 0.2281, 0.2786], ["O", 0.1501, 0.754, 0.733], ["Al", 0.7404, 0.4497, 0.6183], ["Al", 0.1766, 0.7737, 0.4862], ["O", 0.762, 0.3935, 0.553], ["O", 0.3989, 0.1686, 0.3995], ["O", 0.5138, 0.4312, 0.3601], ["O", 0.7221, 0.5614, 0.6647], ["O", 0.239, 0.9627, 0.4712], ["O", 0.7926, 0.0017, 0.6733], ["Al", 0.9078, 0.7341, 0.5269], ["O", 0.6268, 0.6585, 0.7288], ["O", 0.4898, 0.4994, 0.5433], ["Al", 0.6205, 0.6792, 0.5496], ["N", 0.4026, 0.084, 0.7082], ["O", 0.0463, 0.1729, 0.7253], ["O", 0.446, 0.1975, 0.2942], ["Al", 0.7612, 0.8635, 0.4536], ["O", 0.942, 0.4531, 0.1975], ["O", 0.5211, 0.9697, 0.4634], ["O", 0.0587, 0.4174, 0.8825], ["O", 0.9226, 0.5502, 0.3975], ["Ta", 0.8234, 0.3994, 0.439], ["Al", 0.5469, 0.7279, 0.7719], ["O", 0.799, 0.0381, 0.4447], ["O", 0.757, 0.7696, 0.3982], ["O", 0.6744, 0.2778, 0.6506], ["O", 0.995, 0.6729, 0.49], ["O", 0.1743, 0.0722, 0.5428], ["Al", 0.591, 0.6185, 0.662], ["Al", 0.8965, 0.3243, 0.8549], ["Al", 0.3372, 0.1023, 0.5193], ["N", 0.2122, 0.2732, 0.3161], ["O", 0.1939, 0.9701, 0.3552], ["O", 0.4576, 0.5798, 0.8107], ["Al", 0.9685, 0.0498, 0.6755], ["O", 0.8047, 0.4202, 0.8445], ["Al", 0.7437, 0.579, 0.7343], ["O", 0.9366, 0.0211, 0.8141], ["O", 0.0047, 0.8285, 0.582], ["Al", 0.2106, 0.9453, 0.7026], ["Al", 0.2222, 0.3222, 0.2453], ["O", 0.9289, 0.4458, 0.3042], ["Al", 0.6589, 0.2528, 0.8093], ["Al", 0.9962, 0.4005, 0.25], ["N", 0.8739, 0.7073, 0.7805], ["O", 0.0265, 0.1076, 0.6126], ["N", 0.636, 0.7538, 0.612], ["O", 0.618, 0.7732, 0.4949], ["Ta", 0.5394, 0.6279, 0.374], ["O", 0.0776, 0.0696, 0.4336], ["O", 0.0528, 0.3915, 0.3807], ["O", 0.9469, 0.3496, 0.4789], ["O", 0.9416, 0.7236, 0.3196], ["O", 0.0931, 0.1499, 0.2294], ["Al", 0.6119, 0.4175, 0.5283], ["Al", 0.3837, 0.0659, 0.3388], ["O", 0.2428, 0.3516, 0.5616], ["Al", 0.8287, 0.2777, 0.5407], ["Al", 0.1346, 0.0186, 0.6096], ["N", 0.8041, 0.717, 0.8757], ["O", 0.94, 0.1437, 0.3651], ["Al", 0.3694, 0.8894, 0.5935], ["Al", 0.4564, 0.7849, 0.479], ["Al", 0.4941, 0.3474, 0.4246], ["O", 0.9798, 0.3391, 0.5857], ["O", 0.9444, 0.5632, 0.622], ["Al", 0.8972, 0.2874, 0.3407], ["O", 0.6913, 0.2042, 0.4895], ["O", 0.4868, 0.8625, 0.5498], ["Al", 0.2183, 0.046, 0.4155], ["O", 0.0655, 0.9603, 0.6756], ["Al", 0.0007, 0.6056, 0.3376], ["Al", 0.0319, 0.3231, 0.741], ["Ta", 0.6621, 0.94, 0.6188], ["Al", 0.3171, 0.4368, 0.7874], ["O", 0.4236, 0.2774, 0.4928], ["N", 0.7564, 0.2475, 0.3899], ["N", 0.4427, 0.0752, 0.5666], ["Al", 0.6764, 0.0951, 0.4346], ["O", 0.414, 0.9198, 0.339], ["O", 0.6877, 0.8744, 0.8028], ["Al", 0.5702, 0.0467, 0.5283], ["O", 0.1913, 0.5945, 0.6501], ["Ta", 0.2523, 0.6557, 0.7193], ["Al", 0.5104, 0.9904, 0.7176], ["O", 0.2141, 0.766, 0.5538], ["O", 0.7376, 0.6095, 0.5429], ["N", 0.1712, 0.9865, 0.7738], ["Al", 0.0408, 0.0309, 0.4992], ["O", 0.0028, 0.1669, 0.51], ["Ta", 0.3325, 0.442, 0.4935], ["O", 0.4872, 0.2033, 0.8186], ["Al", 0.0969, 0.1034, 0.7804], ["O", 0.278, 0.7472, 0.4406], ["Al", 0.3388, 0.749, 0.377], ["O", 0.4875, 0.5124, 0.4416], ["Ta", 0.0049, 0.2265, 0.4339], ["Al", 0.8227, 0.7874, 0.3337], ["Al", 0.0177, 0.4581, 0.6371], ["N", 0.198, 0.4822, 0.7542], ["Al", 0.4765, 0.1783, 0.6328], ["N", 0.5065, 0.9403, 0.6479], ["Al", 0.3047, 0.8175, 0.2818], ["N", 0.3551, 0.58, 0.3435], ["O", 0.42, 0.4817, 0.6556], ["O", 0.5472, 0.3581, 0.5962], ["N", 0.2095, 0.3393, 0.4346], ["O", 0.2718, 0.2595, 0.7867], ["Al", 0.3836, 0.3654, 0.6061], ["O", 0.5052, 0.7674, 0.4084], ["N", 0.2097, 0.8976, 0.2559], ["O", 0.647, 0.6957, 0.3124], ["O", 0.9375, 0.2627, 0.797], ["O", 0.7333, 0.161, 0.8529], ["Al", 0.7467, 0.2842, 0.7112], ["O", 0.1773, 0.4567, 0.2447], ["O", 0.9549, 0.9503, 0.3044], ["Al", 0.0849, 0.7329, 0.603], ["Al", 0.0178, 0.1354, 0.3039], ["O", 0.1849, 0.6967, 0.332], ["Al", 0.7776, 0.0734, 0.801], ["O", 0.8901, 0.8686, 0.4967], ["O", 0.3068, 0.1808, 0.6266], ["O", 0.3345, 0.6048, 0.4999], ["O", 0.7184, 0.4037, 0.7494], ["O", 0.7329, 0.0953, 0.5662], ["Al", 0.2172, 0.402, 0.3651], ["O", 0.2222, 0.877, 0.6379], ["Al", 0.0631, 0.2426, 0.5707], ["N", 0.4371, 0.7922, 0.7389], ["Al", 0.8589, 0.6045, 0.8443], ["O", 0.3879, 0.7441, 0.2495], ["N", 0.4139, 0.4473, 0.2502], ["N", 0.0659, 0.7001, 0.8474], ["Al", 0.4112, 0.3302, 0.3063], ["Al", 0.3589, 0.1431, 0.7732], ["O", 0.9356, 0.3583, 0.694], ["H", 0.8535, 0.4509, 0.2004], ["H", 0.4871, 0.4759, 0.2218], ["H", 0.0342, 0.122, 0.1989], ["H", 0.2339, 0.9478, 0.2216], ["H", 0.1079, 0.6356, 0.8482], ["H", 0.7652, 0.7139, 0.9112], ["H", 0.0812, 0.4465, 0.9178], ["H", 0.1029, 0.7615, 0.8794]]}, "structure_after_r2scan": {"lattice_angstrom": [[10.97, 0.0, 0.0], [-5.485, 9.5, 0.0], [0.0, 0.0, 25.917]], "sites_fractional": [["W", 0.1113, 0.6447, 0.0567], ["S", 0.7786, 0.3103, 0.9943], ["S", 0.7741, 0.3066, 0.1148], ["W", 0.2779, 0.977, 0.0557], ["S", 0.9454, 0.6438, 0.9952], ["S", 0.9436, 0.6438, 0.1164], ["W", 0.1111, 0.1434, 0.0559], ["S", 0.7775, 0.8108, 0.9959], ["S", 0.7781, 0.8105, 0.1167], ["W", 0.2797, 0.4774, 0.0562], ["S", 0.9445, 0.1436, 0.9953], ["S", 0.9439, 0.1436, 0.1164], ["W", 0.4445, 0.8098, 0.0561], ["S", 0.1128, 0.479, 0.9973], ["S", 0.1125, 0.4768, 0.1161], ["W", 0.4446, 0.3097, 0.0558], ["S", 0.1109, 0.9769, 0.9951], ["S", 0.1111, 0.9764, 0.1164], ["W", 0.6113, 0.6436, 0.0562], ["S", 0.2779, 0.3102, 0.9954], ["S", 0.2781, 0.3099, 0.1167], ["W", 0.7773, 0.9769, 0.056], ["S", 0.4452, 0.6435, 0.9954], ["S", 0.4453, 0.6439, 0.117], ["W", 0.6099, 0.1423, 0.0545], ["S", 0.2777, 0.8098, 0.9955], ["S", 0.2787, 0.8112, 0.1169], ["W", 0.778, 0.4765, 0.0555], ["S", 0.4431, 0.1433, 0.9945], ["S", 0.4452, 0.1431, 0.1161], ["W", 0.9444, 0.8102, 0.0557], ["S", 0.6111, 0.477, 0.9952], ["S", 0.6117, 0.4763, 0.1164], ["W", 0.944, 0.3101, 0.0559], ["S", 0.6106, 0.9749, 0.9948], ["S", 0.6106, 0.9775, 0.1162], ["Al", 0.8307, 0.8322, 0.8204], ["N", 0.6829, 0.1277, 0.7523], ["Al", 0.0898, 0.8957, 0.3006], ["Al", 0.36, 0.5857, 0.2693], ["O", 0.6684, 0.4227, 0.4568], ["Al", 0.0771, 0.7992, 0.7848], ["O", 0.9342, 0.2305, 0.2785], ["O", 0.1582, 0.7553, 0.7328], ["Al", 0.7468, 0.4513, 0.6179], ["Al", 0.1826, 0.7745, 0.4863], ["O", 0.7688, 0.3958, 0.5522], ["O", 0.4048, 0.1698, 0.3997], ["O", 0.5138, 0.431, 0.3602], ["O", 0.7294, 0.5634, 0.6644], ["O", 0.2448, 0.9633, 0.4711], ["O", 0.7973, 0.9996, 0.6731], ["Al", 0.914, 0.7354, 0.5272], ["O", 0.6332, 0.6581, 0.7295], ["O", 0.4955, 0.5008, 0.5433], ["Al", 0.6259, 0.68, 0.5493], ["N", 0.4112, 0.0862, 0.7074], ["O", 0.0555, 0.1752, 0.7238], ["O", 0.4496, 0.198, 0.294], ["Al", 0.7682, 0.8655, 0.4538], ["O", 0.9353, 0.4489, 0.1979], ["O", 0.5282, 0.9713, 0.4636], ["O", 0.0673, 0.4084, 0.8826], ["O", 0.9275, 0.5505, 0.3978], ["Ta", 0.8287, 0.4021, 0.4402], ["Al", 0.5531, 0.7283, 0.7727], ["O", 0.8053, 0.0397, 0.445], ["O", 0.7625, 0.7722, 0.398], ["O", 0.6809, 0.2795, 0.6501], ["O", 0.0007, 0.673, 0.4903], ["O", 0.1801, 0.0723, 0.5428], ["Al", 0.5975, 0.6193, 0.6625], ["Al", 0.9063, 0.3248, 0.8536], ["Al", 0.3433, 0.1032, 0.5196], ["N", 0.2167, 0.2752, 0.3154], ["O", 0.2004, 0.9719, 0.3548], ["O", 0.464, 0.5813, 0.8121], ["Al", 0.9738, 0.0493, 0.6751], ["O", 0.8159, 0.4219, 0.8438], ["Al", 0.7514, 0.5799, 0.7339], ["O", 0.9444, 0.0221, 0.8124], ["O", 0.0113, 0.8288, 0.5821], ["Al", 0.219, 0.9476, 0.7022], ["Al", 0.2256, 0.3239, 0.2447], ["O", 0.935, 0.4487, 0.3042], ["Al", 0.6682, 0.253, 0.8088], ["Al", 0.9989, 0.4016, 0.2497], ["N", 0.8827, 0.7092, 0.7796], ["O", 0.0308, 0.107, 0.6121], ["N", 0.6423, 0.7536, 0.6121], ["O", 0.6247, 0.7745, 0.4948], ["Ta", 0.5449, 0.629, 0.3738], ["O", 0.084, 0.0715, 0.4333], ["O", 0.0589, 0.3925, 0.3801], ["O", 0.9546, 0.3522, 0.4788], ["O", 0.9471, 0.7255, 0.3205], ["O", 0.0976, 0.151, 0.2292], ["Al", 0.6176, 0.4196, 0.5283], ["Al", 0.3906, 0.0682, 0.3393], ["O", 0.2488, 0.3531, 0.5622], ["Al", 0.8357, 0.28, 0.5407], ["Al", 0.1412, 0.0191, 0.6096], ["N", 0.8124, 0.7181, 0.8747], ["O", 0.9449, 0.1449, 0.365], ["Al", 0.377, 0.8902, 0.5937], ["Al", 0.4633, 0.7865, 0.4787], ["Al", 0.4976, 0.3485, 0.4248], ["O", 0.9869, 0.3415, 0.5852], ["O", 0.9507, 0.5643, 0.6212], ["Al", 0.9021, 0.2891, 0.3406], ["O", 0.6987, 0.2059, 0.4894], ["O", 0.4961, 0.865, 0.5501], ["Al", 0.2237, 0.0461, 0.4154], ["O", 0.0721, 0.9614, 0.6754], ["Al", 0.0064, 0.6073, 0.338], ["Al", 0.0408, 0.3251, 0.7397], ["Ta", 0.6679, 0.9395, 0.6182], ["Al", 0.3247, 0.4391, 0.7878], ["O", 0.4277, 0.2785, 0.4928], ["N", 0.7642, 0.2508, 0.3905], ["N", 0.4497, 0.0767, 0.5669], ["Al", 0.6827, 0.097, 0.4345], ["O", 0.4199, 0.9217, 0.3384], ["O", 0.6944, 0.8752, 0.8029], ["Al", 0.5776, 0.0488, 0.5285], ["O", 0.1986, 0.5984, 0.6487], ["Ta", 0.2612, 0.6584, 0.7184], ["Al", 0.5186, 0.9917, 0.7174], ["O", 0.222, 0.768, 0.5536], ["O", 0.7432, 0.6112, 0.5423], ["N", 0.1814, 0.9893, 0.7733], ["Al", 0.048, 0.0329, 0.4989], ["O", 0.0107, 0.1693, 0.5096], ["Ta", 0.3374, 0.443, 0.4938], ["O", 0.4966, 0.2047, 0.818], ["Al", 0.1057, 0.1057, 0.7794], ["O", 0.284, 0.7486, 0.4405], ["Al", 0.3452, 0.7505, 0.3768], ["O", 0.4932, 0.5146, 0.442], ["Ta", 0.0115, 0.2289, 0.4334], ["Al", 0.8285, 0.7894, 0.3337], ["Al", 0.0255, 0.4607, 0.6366], ["N", 0.2076, 0.4854, 0.7532], ["Al", 0.4823, 0.1802, 0.6332], ["N", 0.5127, 0.9377, 0.6481], ["Al", 0.309, 0.819, 0.2816], ["N", 0.3605, 0.5834, 0.3433], ["O", 0.4265, 0.4825, 0.6561], ["O", 0.5539, 0.3608, 0.5962], ["N", 0.2169, 0.3419, 0.4341], ["O", 0.2797, 0.2621, 0.7863], ["Al", 0.3898, 0.367, 0.6061], ["O", 0.5111, 0.7692, 0.4081], ["N", 0.2109, 0.8953, 0.2548], ["O", 0.6532, 0.695, 0.3123], ["O", 0.9477, 0.2646, 0.7958], ["O", 0.7436, 0.1618, 0.8523], ["Al", 0.7543, 0.2856, 0.7105], ["O", 0.1805, 0.4584, 0.2438], ["O", 0.9597, 0.952, 0.3043], ["Al", 0.0929, 0.7343, 0.603], ["Al", 0.0226, 0.1372, 0.3038], ["O", 0.1904, 0.6985, 0.3322], ["Al", 0.7859, 0.074, 0.8001], ["O", 0.8977, 0.8702, 0.4963], ["O", 0.3128, 0.1828, 0.6263], ["O", 0.3411, 0.6068, 0.4999], ["O", 0.7269, 0.4057, 0.7487], ["O", 0.7406, 0.0981, 0.5662], ["Al", 0.2236, 0.4045, 0.3648], ["O", 0.2301, 0.8799, 0.6375], ["Al", 0.0689, 0.2434, 0.5706], ["N", 0.4442, 0.7933, 0.7394], ["Al", 0.8677, 0.6059, 0.8434], ["O", 0.3938, 0.7467, 0.2494], ["N", 0.4174, 0.4486, 0.2498], ["N", 0.0752, 0.7023, 0.8467], ["Al", 0.4139, 0.3301, 0.3057], ["Al", 0.3685, 0.1452, 0.7724], ["O", 0.9433, 0.3599, 0.6931], ["H", 0.852, 0.4536, 0.2054], ["H", 0.4931, 0.48, 0.2223], ["H", 0.0353, 0.1214, 0.1998], ["H", 0.2322, 0.9415, 0.2198], ["H", 0.1205, 0.6406, 0.8465], ["H", 0.7716, 0.715, 0.9097], ["H", 0.0893, 0.4492, 0.9165], ["H", 0.1135, 0.7643, 0.8786]]}, "definitions": "The barrier for holes is the channel's valence edge less the insulator's, and that for electrons is the insulator's conduction edge less the channel's. By our own rule, the glass's valence edge passes over one filled level for every 20 anions, which in oxides usually puts it 0.2 to 0.7 eV under the highest, and with nitrogen can put it further. Its conduction edge passes over up to as many empty levels that are spread over fewer than ten atoms.", "run_times": ["r²SCAN and HSE06 on the channel in our DFT code, 2 runs (3 to 12 atoms): 22 to 28 s each on 16 vCPUs (AMD EPYC, Intel Xeon).", "melt, quench and vibrations of the glass with PET-MAD, 6 runs (123 atoms): 2,243 to 3,190 s each on 4 vCPUs (AMD EPYC).", "r²SCAN relaxation of the glass in our DFT code, 6 runs (123 atoms): 158 to 555 s each on 16 vCPUs (AMD EPYC).", "levels of the glass in our DFT code, once with HSE06 and twice with dielectric-dependent PBE0, 6 runs (123 atoms): 142 to 450 s each on 16 vCPUs (AMD EPYC, Intel Xeon).", "melt and quench of the film with PET-MAD, 16 runs (152 atoms): 901 to 2,633 s each on 4 vCPUs (AMD EPYC, Intel Xeon).", "relaxation of the sheet on the film with PET-MAD and D3, 16 runs (188 atoms): 543 to 1,011 s each on 4 vCPUs (AMD EPYC).", "r²SCAN+rVV10 relaxation of the stack in our DFT code, 16 runs (188 atoms): 51 to 199 s each on 16 vCPUs (AMD EPYC, Intel Xeon)."]}